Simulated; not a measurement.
{"formula": "C12H12Br6N6Re", "space_group": "P-1", "property": "Bader charges", "method": {"name": "r²SCAN+rVV10, with Bader's analysis of the density", "program": "our DFT code", "known_error": "In our tests on over 100 crystals, our DFT code's and VASP's mean charges of an element differed by 0.01 e in the median, and by about 0.3 e at most, in perchlorates, where our DFT code's match a calculation with all the electrons."}, "notes": ["Sites are numbered by element in the order of the structure's list, and are given only where an element's atoms differ by 0.05 e or more.", "A Bader charge is not an oxidation state: in a salt it's usually smaller, and in an alloy it also counts how the atoms share the space.", "Our own script averages the atoms' charges, and gives any maximum of the density on a bond between two like atoms of a non-metal or metalloid to those atoms.", "The values leave out spin–orbit coupling.", "The remaining notes are on the crystal's structure and ground state.", "Without a U, the gap in r²SCAN+rVV10 of a compound with moments on an open d shell can be several times too narrow.", "With spin–orbit coupling a gap in r²SCAN+rVV10 is usually too narrow, so it needn't be nearer the real one than the gap without.", "The magnetic orders were compared without spin–orbit coupling, which is strong on Re, and can change which is lowest.", "r²SCAN+rVV10 can choose the wrong magnetic order, or give one to a crystal that really has none."], "caution": "The crystal's structure or ground state is in some doubt; see the notes after the results.", "structure": {"cell": {"a": 7.306, "b": 8.038, "c": 8.622, "alpha": 86.89, "beta": 77.81, "gamma": 83.64}, "sites": [["Re", "1a", 0, 0, 0], ["C", "2i", 0.1968, 0.4082, 0.5264], ["C", "2i", 0.2316, 0.5466, 0.5992], ["C", "2i", 0.2464, 0.3908, 0.3599], ["C", "2i", 0.322, 0.6669, 0.4976], ["C", "2i", 0.3337, 0.5108, 0.2591], ["C", "2i", 0.3728, 0.6495, 0.3323], ["N", "2i", 0.3846, 0.8145, 0.5228], ["N", "2i", 0.4609, 0.7886, 0.278], ["N", "2i", 0.4682, 0.8869, 0.3917], ["H", "2i", 0.1267, 0.31, 0.599], ["H", "2i", 0.1903, 0.5619, 0.7263], ["H", "2i", 0.2117, 0.2803, 0.3098], ["H", "2i", 0.3679, 0.4987, 0.1316], ["H", "2i", 0.3749, 0.8715, 0.628], ["H", "2i", 0.4807, 0.1761, 0.8356], ["Br", "2i", 0.0224, 0.9844, 0.2872], ["Br", "2i", 0.1237, 0.2823, 0.9736], ["Br", "2i", 0.3332, 0.8561, 0.9213]], "relaxed_in": "r²SCAN+rVV10", "starting_structure": "a measured one from the Crystallography Open Database"}, "values": {"mean_charges_e": {"Re": 1.51, "C": 0.14, "N": -0.52, "H": 0.25, "Br": -0.52}, "charges_of_unlike_sites_e": {"C1": -0.02, "C2": 0.03, "C3": -0.02, "C4": 0.42, "C5": 0.04, "C6": 0.42, "N1": -0.79, "N2": -0.78, "N3": 0.0, "H1": 0.11, "H2": 0.12, "H3": 0.1, "H4": 0.1, "H5": 0.53, "H6": 0.53}, "mean_basin_volumes_Å3": {"Re": 15.1, "C": 10.3, "N": 11.9, "H": 5.2, "Br": 36.4}}, "ground_state": {"method": "r²SCAN+rVV10", "program": "our DFT code", "energy_above_hull_meV_per_atom": 248, "magnetic_order": "antiferromagnetic"}, "notes_on_the_results": {"notes": ["The remaining notes are on the crystal's structure and ground state.", "The spins lie 7.3 Å or more apart and hardly couple, so they would be paramagnetic at all but the lowest temperatures.", "The ground state's band edges weren't searched for again with spin–orbit coupling, so its gap with that may be too wide."]}, "run_times": {"this_property": ["Our DFT code, r²SCAN+rVV10 single point with Bader charges (74 atoms, 48 k-points, spin-polarised): 2.1 min on 16 vCPUs (AMD EPYC)."]}}